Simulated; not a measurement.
{"material": "amorphous Ta₆₆Bi₁₄La₁₂Zr₈ oxide", "family": "optical oxide films and glasses", "design": {"base": "Ta", "second": "La", "second_percent": 12, "third": "Zr", "third_percent": 8, "fourth": "Bi", "fourth_percent": 14}, "nominal_atomic_percent": {"Bi": 4.38, "La": 3.75, "O": 68.75, "Ta": 20.62, "Zr": 2.5}, "method": "The learned potential PET-MAD-S 1.6 cooled 6 melts of about 101 atoms (starting temperature 4300 to 4500 K) at 94 to 99 K/ps, with its pressure corrected to DFT's, to 45% of their starting temperature, and then to 300 K in a few ps. r²SCAN+rVV10 then relaxed each glass's atoms and volume at 0 K. Springs kept the hot anions from pairing. So fast a quench leaves more disorder than a real glass has, and the composition may really crystallise or unmix. VASP then calculated the cells in r²SCAN+rVV10 at one k-point, without spin. A cell counts as relaxed if no force is over 0.15 eV/Å. A learned potential proposes how the ions follow a strain or a field, and directions in which it slides are pinned. That can leave one cell's modulus a fifth too high. The moduli are Voigt's averages, an upper bound. Neighbours are counted within 1.32 times the cation's usual distance to its three nearest anions, and their means are over the cations. The mean bond length averages each kind of bond's median. The formation energy is from the elements' crystals and molecules, whose runs had their own cutoff and k-meshes, with no correction. The electrons' responses are plain r²SCAN's. The spectrum is of independent electrons on a finer mesh, with the empty bands raised by HSE06's shift. Tauc's line is fitted where α is 30,000 to 200,000 per cm, and no gap is given where it ends well below the cells' lowest transitions. The index is at 633 nm, from ε∞ in a finite field, with that spectrum's dispersion.", "check_against_measurements": {"summary": "Against measurements on dense films and bulk glasses of oxides and oxynitrides, this method's mean error, and its root-mean-square error in a change, were: density 1% low and 5% (45 cases); Young's modulus 18% low and 21% (29 cases); index 1% high and 3% (34 cases); dielectric constant κ 3% low and 37% (76 cases); Tauc gap 13% low and 23% (31 cases, and 1 with no value). Over amorphous materials of all sorts, they were 1% high and 2% for 50 bond lengths, and 1% high and 13% for 53 coordination numbers. No formation energy or thermal conductivity was compared.", "properties": {"density": {"bar": "met", "least_change_taken_as_resolved": "12%"}, "Young's modulus": {"bar": "missed, with an error in a change of 21% (23% among films), against a bar of 11% and 64% for predicting no change", "least_change_taken_as_resolved": "26%"}, "refractive index": {"bar": "missed, with an error in a change of 4.1% among films, against a bar of 3.5% and 19% for predicting no change", "least_change_taken_as_resolved": "7%"}, "dielectric constant κ": {"bar": "missed, with an error in a change of 37% (45% among films), against a bar of 15% and 90% for predicting no change", "least_change_taken_as_resolved": "57%"}, "Tauc gap": {"bar": "missed, with an error in a change of 23%, against a bar of 9% and 39% for predicting no change", "least_change_taken_as_resolved": "26%"}, "mean bond length": {"bar": "missed, with an error in a change of 2.7% among films, against a bar of 2% and 22% for predicting no change", "least_change_taken_as_resolved": "4%"}, "mean coordination number": {"bar": "missed, with an error in a change of 13% (15% among films), against a bar of 10% and 69% for predicting no change", "least_change_taken_as_resolved": "17%"}}}, "density_g_per_cm3": {"mean": 7.602, "standard_error": 0.074, "cells": 6}, "youngs_modulus_gpa": {"mean": 86.541, "standard_error": 4.945, "cells": 6}, "refractive_index": {"mean": 2.154, "standard_error": 0.013, "cells": 4}, "static_dielectric_constant": {"mean": 22.668, "standard_error": 0.954, "cells": 4}, "tauc_gap_ev": {"mean": 4.453, "standard_error": 0.016, "cells": 4}, "mean_coordination": {"mean": 6.063, "standard_error": 0.033, "cells": 6}, "mean_bond_length_angstrom": {"mean": 2.115, "standard_error": 0.004, "cells": 6}, "formation_energy_ev_per_atom": {"mean": -2.999, "standard_error": 0.009, "cells": 6}, "reuss_lower_bound_on_youngs_modulus_gpa": 74.844, "neighbours": {"Bi": {"O": {"number": 6.115, "median_distance_angstrom": 2.344}}, "La": {"O": {"number": 7.609, "median_distance_angstrom": 2.508}}, "O": {"Bi": {"number": 0.382, "median_distance_angstrom": 2.344}, "La": {"number": 0.421, "median_distance_angstrom": 2.508}, "Ta": {"number": 1.721, "median_distance_angstrom": 1.966}, "Zr": {"number": 0.231, "median_distance_angstrom": 2.126}}, "Ta": {"O": {"number": 5.728, "median_distance_angstrom": 1.966}}, "Zr": {"O": {"number": 6.4, "median_distance_angstrom": 2.126}}}, "spectrum": {"note": "Near and below the gap it includes the defect states that so fast a quench leaves.", "photon_energy_ev": [3.5, 4.0, 4.5, 5.0, 5.5, 6.0, 6.5, 7.0, 7.5], "epsilon_2": [0.0, 0.0, 0.1, 0.61, 2.131, 4.156, 5.55, 6.113, 5.844]}, "notes_on_the_results": {"remarks": ["HSE06's highest filled and lowest empty levels at Γ, which may be a defect's, lie 4.42, 4.30, 4.20, 4.48 eV apart in the cells. It puts the six levels on each side of the gap 0.98 eV further apart, on average, than r²SCAN does.", "Tauc's line is fitted to the cells' mean r²SCAN spectrum of independent electrons, raised by that much, where α is 30,000 to 200,000 cm⁻¹. α first reaches 10,000 cm⁻¹ at 4.55 eV and 100,000 cm⁻¹ at 5.20 eV.", "The cells' own indices are 2.117, 2.167, 2.174, 2.156, and those cells' mean density is 7.650 g/cm³."]}, "run_times": ["melt and quench on the learned potential PET-MAD-S 1.6 (with VASP's single points, to correct its pressure), 6 runs (99 to 103 atoms): 7,829 to 9,067 s each on 4 vCPUs (AMD EPYC).", "r²SCAN+rVV10 relaxation in VASP, 6 runs (99 to 103 atoms): 656 to 3,435 s each on 16 vCPUs (AMD EPYC, Intel Xeon).", "r²SCAN response to a field in VASP, 4 runs (99 to 102 atoms): 1,529 to 3,345 s each on 16 vCPUs (Intel Xeon).", "r²SCAN response to a field in VASP (again, by damped steps, as the Born charges had missed their sum rule), 4 runs (99 to 102 atoms): 2,303 to 5,988 s each on 16 vCPUs (AMD EPYC, Intel Xeon).", "r²SCAN+rVV10 force constants in VASP, 4 runs (99 to 102 atoms): 649 to 1,115 s each on 16 vCPUs (AMD EPYC, Intel Xeon).", "r²SCAN+rVV10 elastic constants in VASP, 6 runs (99 to 103 atoms): 1,047 to 2,082 s each on 16 vCPUs (AMD EPYC, Intel Xeon).", "HSE06 levels in VASP, 4 runs (99 to 102 atoms): 445 to 640 s each on 16 vCPUs (AMD EPYC, Intel Xeon).", "r²SCAN optical spectrum in VASP, 4 runs (99 to 102 atoms): 738 to 2,422 s each on 16 vCPUs (AMD EPYC, Intel Xeon)."]}